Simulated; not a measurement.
{"formula": "Zr5Ru4Ag", "space_group": "P4/mmm", "property": "orbital make-up of the electronic states", "method": {"name": "r²SCAN, with Löwdin's projections of the states", "program": "our DFT code", "known_error": "In our tests on 61 crystals, our DFT code and VASP agreed within 0.05 eV on a centre and 1 point on a share nine times in ten, but another choice of orbitals often changes a share by 10 to 60% of itself, and typically moves a centre by 0.1 eV, or by 0.3 for an early metal's d and 0.7 for a metal's p."}, "notes": ["Our DFT code projects the states on free atoms' orbitals, made orthogonal by Löwdin's method, and our own script averages over energy, so counts and shares are approximate.", "A shell's centre is the mean energy of the middle 80% of its filled states, over all its element's atoms, and its marks are the means around their 10% and 90% points. Its count includes its share of the bonds, so a formally empty shell has one too.", "Energies are from the Fermi level, and states are counted down to −12 eV, or −17 for Zr 4d. A shell may have gaps between its marks, so its centre is a mean and needn't be a level. Weight in a distant band can pull a mark far out, and the centre too.", "Densities of states are of both spins, and are converged to about 5%, except beside narrow peaks and in dips. Those at the Fermi level are averaged over about 0.1 eV, so beside a steep edge they take in its tail.", "The rest of the states lies in shells that aren't named, such as most elements' outer s, or in no orbital, as between the atoms. Most metals' empty p shells aren't projected on, so their neighbours' counts and shares take in part of that weight."], "values": {"filled_shells": {"Zr 4d": {"electrons_per_atom": 2.9, "centre_eV": -2.7, "lower_mark_eV": -4.6, "upper_mark_eV": -0.6}, "Ru 4d": {"electrons_per_atom": 7.4, "centre_eV": -2.77, "lower_mark_eV": -4.2, "upper_mark_eV": -1.5}, "Ag 4d": {"electrons_per_atom": 9.7, "centre_eV": -5.43, "lower_mark_eV": -5.9, "upper_mark_eV": -4.3}}, "states_at_the_fermi_level_per_eV_per_atom": 0.42, "mean_states_per_eV_per_atom_in_ranges_from_the_fermi_level": {"−1.5 to 0 eV": 0.53, "−0.3 to 0 eV": 0.47, "0 to 0.3 eV": 0.47, "0 to 1.5 eV": 0.96}, "shares_at_the_fermi_level_percent": {"Zr 4d": 59, "Ru 4d": 20, "Ag 4d": 2, "the rest": 19}, "states_at_the_fermi_level_per_eV_per_atom_of_its_element": {"Zr 4d": 0.49, "Ru 4d": 0.21, "Ag 4d": 0.082}}, "structure": {"cell": {"a": 3.247, "c": 16.979}, "sites": [["Zr", "1a", 0, 0, 0], ["Zr", "2g", 0, 0, 0.1931], ["Zr", "2g", 0, 0, 0.3862], ["Ru", "2h", 0.5, 0.5, 0.0963], ["Ru", "2h", 0.5, 0.5, 0.2902], ["Ag", "1d", 0.5, 0.5, 0.5]], "relaxed_in": "r²SCAN", "starting_structure": "a calculated one from the Alexandria database"}, "ground_state": {"method": "r²SCAN", "program": "our DFT code", "energy_above_hull_meV_per_atom": 36, "magnetic_order": "none"}, "notes_on_the_results": {"notes": ["Within 1.5 eV of the Fermi level the density of states, per eV and atom and averaged over about 0.1 eV, is highest (1.41) at +1.15 eV. Within 1.5 eV of the Fermi level it is lowest (0.39) at −0.95 eV."]}, "run_times": {"this_property": ["Our DFT code, r²SCAN single point with density of states (10 atoms, 363 k-points, 1,600-point k-mesh for the density of states): 21 s on 16 vCPUs (AMD EPYC)."]}}